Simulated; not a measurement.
{"film": "amorphous ZnSnO₃", "guest": "Co", "method": "Plane-wave PAW DFT in our DFT code, at Γ, in fixed periodic cells with one added atom of the guest. Many starts were proposed by a learned potential, and r²SCAN found every structure here, with a cutoff of 330 eV, coarse grids and a held total spin. Energies are single points at those structures, with a free spin and the program's search for lower electronic states, in r²SCAN, r²SCAN+rVV10 and PBEsol at 570 eV, and in HSE06 and DD-PBE0 at 510 eV. (The cutoffs are smooth, and the program's warnings quote their upper ends, 10% higher.) Another method may prefer another site, spin or path than r²SCAN's. DD-PBE0 is PBE0 with 1/ε∞ of exact exchange, here 0.24. A full shell with a wide gap was tested for a magnetic state only in r²SCAN. There is no spin–orbit coupling, and no thermal or zero-point term. A cell's highest filled and lowest empty Kohn–Sham levels are given where they lie at the guest, shifted for its images, which can put them outside the gap.", "cells": "The film is modelled by 6 periodic cells, with no surface, which were chosen from 8 for a low energy and a wide gap. First the learned potential PET-MAD-S 1.6 quenched them from the melt at a median rate of about 60 K/ps, with springs to keep hot anions from pairing. r²SCAN, in an earlier build of our DFT code, then aged each by keeping whichever of over 100 local disturbances lowered it, and r²SCAN+rVV10 relaxed it to zero stress. This record uses 2 of them.", "check_against_measurements": "We found no measured energy of solution or charge level to check these against. Ten ions' bonds in silica, two silicate glasses and As₂Se₃ were a mean of 3.7% from those in X-ray absorption, and mostly too long, which missed our mark of 3%. The measured ions have compensating charges nearby, which these lack, and six are in a glass of another composition.", "known_errors": "Cells scatter by a median 0.14 eV, and in 10 trials another seed's first search moved the stablest energy by a mean of 0.15 eV (each about 6% of a typical one), and at worst by 0.65 eV. In cells four times as large, 9 energies at charge +1 moved by a mean of 0.02 eV (about 1%), 16 at +2 by 0.10 eV (2%), and 10 at higher charges by 0.25 eV (5%), and at worst by 0.53 eV. About a tenth of charged sites have a potential that is centred away from the guest, and can be further off. VASP's r²SCAN, at the same structures, differed from 21 energies of solution by a mean of 0.04 eV (1.5%). A search twice as hard found a site over 0.1 eV lower for 16 of 81 charges, and ended that much higher for 3. Real films have rarer and deeper sites, and other defects, than a few small cells do, and their density may differ.", "film_alone": {"atoms_in_a_cell": {"O": 63, "Sn": 21, "Zn": 21}, "density_g_per_cm3": 6.42, "r²SCAN_permittivity_at_Γ_as_a_median_of_three_cells": {"static": 15.03, "optical": 4.12}, "gap_at_Γ_eV": {"r²SCAN": 1.27, "r²SCAN+rVV10": 1.23, "PBEsol": 0.72, "HSE06": 2.41, "DD-PBE0": 3.04}}, "definitions": "An energy of solution is that of moving one atom from its own crystal (ferromagnetic hcp Co, relaxed in each semilocal method on a dense mesh), or from the vacuum, to the lowest site found in a cell. Any electrons go to or from the middle of that method's gap. A real contact sets another Fermi level, and each eV higher adds the charge × 1 eV, so a negative energy needn't mean that the metal dissolves. A charge is the whole cell's, and needn't be the guest's oxidation state. Its images are corrected by Kumagai and Oba's scheme. Charges from −1 to +3 were tried. A learned potential relaxed over 100 starts in a cell, in its voids and its bonds, and at each charge r²SCAN relaxed the lowest few and some others. In cell 1 r²SCAN also started from low sites found there for Ir and Al. In cell 2 r²SCAN also started from low sites found there for Al and Ir. The guest replaces no atom, so a slow reaction with the film could end lower. A charge has values only if r²SCAN leaves no loose electron, hole or spin in the film in at least half of the cells, though the film's own bonds may take up or give a pair of electrons. A level under 0 or over the gap lies in a band. Two of the film's atoms count as bonded up to 0.33 Å over their covalent radii's sum, unless both are Si, Ge, B or P and they share two or more N, O or C neighbours. A bond is listed as broken or made only if their distance also changes by over 0.5 Å, and a metal's contacts with metals, Si or Ge aren't listed.", "references'_moments_μB": {"the_free_atom": 3.0, "an_atom_of_its_crystal": {"r²SCAN": 1.8, "r²SCAN+rVV10": 1.7, "PBEsol": 1.6}}, "doubts": ["Some of these results are doubtful; see the notes after them."], "notes_on_the_results": {"doubts": ["At charge +2 in cell 2, in r²SCAN, r²SCAN+rVV10, PBEsol, HSE06 and DD-PBE0, an electron lies in the film, away from the guest.", "At charge +2 in cell 2, the program questions the state or energy in HSE06 and DD-PBE0 (gap_may_close).", "At charge +2, the cells' sites rank quite differently in PBEsol, HSE06 and DD-PBE0 than in r²SCAN, so the mean there is probably too high, and its levels unsure."]}, "run_times": ["the guest's starting places, by geometry alone, 2 runs: 8 to 9 s each on 4 vCPUs (Intel Xeon).", "relaxations with a learned potential, and not DFT, 20 runs (106 atoms): 6 to 22 s each on one shared H100.", "relaxations at each charge, in r²SCAN at the searches' cutoff, in our DFT code, 2 runs (106 atoms): 190 to 194 s each on one H100.", "relaxations at each charge, in r²SCAN at the searches' cutoff, in our DFT code, 5 runs (106 atoms): 368 to 930 s each on 4 vCPUs (AMD EPYC, AMD EPYC 9755, Intel Xeon).", "single points in r²SCAN, then r²SCAN+rVV10, then PBEsol, with the search for lower states, in our DFT code, 6 runs (105 to 106 atoms): 123 to 1,197 s each on 8 vCPUs (AMD EPYC, AMD EPYC 9755).", "single points in HSE06, then DD-PBE0, with the search for lower states, in our DFT code, 2 runs (105 atoms): 32 to 37 s each on one H200.", "relaxations of the film with the guest taken out, in r²SCAN at the searches' cutoff, in our DFT code, 2 runs (105 atoms): 138 to 366 s each on 4 vCPUs (AMD EPYC 9755).", "single points in HSE06, then DD-PBE0, with the search for lower states, in our DFT code, 4 runs (106 atoms): 44 to 118 s each on one H100.", "single points in r²SCAN, with the search for lower states, in our DFT code (105 atoms): 90 s on 8 vCPUs (AMD EPYC 9755).", "the free atom in r²SCAN, in our DFT code (1 atoms): 367 s on 8 vCPUs (AMD EPYC).", "the free atom in r²SCAN+rVV10, in our DFT code (1 atoms): 169 s on 8 vCPUs (AMD EPYC).", "the free atom in PBEsol, in our DFT code (1 atoms): 37 s on 8 vCPUs (AMD EPYC).", "the free atom in HSE06, in our DFT code (1 atoms): 197 s on 8 vCPUs (AMD EPYC).", "the free atom in DD-PBE0, in our DFT code (1 atoms): 195 s on 8 vCPUs (AMD EPYC).", "the guest's own crystal, relaxed in r²SCAN, in our DFT code (2 atoms): 24 s on 8 vCPUs (AMD EPYC).", "the guest's own crystal, relaxed in r²SCAN+rVV10, in our DFT code (2 atoms): 17 s on 8 vCPUs (AMD EPYC).", "the guest's own crystal, relaxed in PBEsol, in our DFT code (2 atoms): 10 s on 8 vCPUs (AMD EPYC)."]}